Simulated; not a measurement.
{"material": "Ba₀.₅Pb₀.₅TiO₃/BaGeO₃ on BaGeO₃(001)", "family": "junctions of perovskite oxides", "design": {"substrate": "BaGeO3", "face": "001", "first": "Ba0.5Pb0.5TiO3", "second": "BaGeO3"}, "method": "PAW at 520 eV. Each layer is relaxed in r²SCAN as a strained bulk crystal. Its band edges are those of a dielectric-dependent hybrid, which is PBE0 with its share of exact exchange set once to the inverse of the layer's electronic permittivity in r²SCAN. r²SCAN adds the shifts from a finer k-mesh and from spin–orbit coupling. The potentials at the atoms of an r²SCAN superlattice line up the two layers, whose middles are held while the interfaces relax, and the barriers are the mean of its two interfaces'.", "check_against_measurements": {"summary": "The barrier for holes was compared with five measured junctions (Schafranek et al., 2011; Treske et al., 2015; Baniecki et al., 2017; Kim et al., 2019; Hoffmann et al., 2026), which are too few for a verdict. Two of the five are photoemission values that their authors think 0.3 and 0.4 eV too small, and two more junctions were left out since laboratories disagree. Its mean error was 0.58 eV in a value, more than the measured values' mean size of 0.34 eV, and 0.43 eV in a change between two junctions, which beats predicting no change (0.73 eV) only through one of the five. Two barriers calculated as 1.1 eV were measured as 0.16 and 0.30 eV, and one calculated as −0.54 eV as 0.15 eV. HSE06, which hadn't been chosen beforehand, did better on the same five, with 0.37 eV in a value and 0.16 eV in a change. The barrier for electrons did worse than predicting no change, with a mean error of 1.2 eV on six junctions, whose values were derived from valence offsets and gaps, or from tunnelling fits that their authors call underestimates (Kim et al., 2017 and 2019; Cho et al., 2021). Alloys and the gaps are unchecked.", "properties": {"barrier for holes": {"bar": "missed, with too few cases, an error in a change of 0.43 eV, against a bar of 0.35 and 0.73 for predicting no change, and an error in a value of 0.58 eV, against a bar of 0.17", "least_change_taken_as_resolved": "0.75 eV"}}, "failed": {"barrier for electrons": "an error in a change of 0.83 eV, against a bar of 0.13 and 0.27 for predicting no change"}}, "no_result": "A layer has next to no gap in r²SCAN, so it has no permittivity to set the hybrid by.", "run_times": ["r²SCAN relaxation of a strained layer in the DFT code, 4 runs (20 atoms): 23 to 36 s each on 16 vCPUs (AMD EPYC, Intel Xeon).", "r²SCAN bands and permittivity of a strained layer in the DFT code (20 atoms): 65 s on 16 vCPUs (AMD EPYC).", "r²SCAN bands and permittivity of a strained layer in the DFT code, with no result: 7 s on 16 vCPUs (AMD EPYC).", "r²SCAN relaxation of the superlattice (120 atoms): 144 s on 16 vCPUs (AMD EPYC)."]}